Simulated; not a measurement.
{"formula": "SiO2", "space_group": "C2/c", "property": "point defect", "of": {"defect": "interstitial Si"}, "method": {"name": "r²SCAN supercell at one k-point, searched from several starting structures in PBEsol, relaxed in VASP, given its energies by single points in our DFT code, corrected for its size, and set against HSE06's band edges", "program": "VASP 6.6.1 for the supercells' structures, with our DFT code for their energies, our DFT code for the band edges and the permittivity, and pydefect 0.10.1 for the correction", "known_error": "This sort of defect wasn't checked systematically, but donors' levels deeper than 0.1 eV were 0.4 eV from measured ones on average, and anion vacancies' 0.6 eV; formation energies were 0.5 eV off for Schottky and Frenkel pairs, nearly all in halides, and a like calculation of neutral oxygen vacancies was 0.8 eV off. All those tests but the oxygen vacancies' had VASP's energies for the supercells, and not our DFT code's. The cells weren't relaxed again in our DFT code, which would usually change the energies only slightly. A capture's relaxation and emission peak are more sensitive to that."}, "notes": ["Charges from +4 to −2 were calculated, in a supercell of 96 atoms whose images lie 11.3 Å apart. There, at one mean-value k-point, away from Γ, VASP relaxed 30 defect structures with PBEsol, and then, with r²SCAN, the best at each charge that the defect held. A relaxation stops, often at its first step in the second functional, once it is predicted to gain under 4 meV more in the first or 8 meV in the second, and that gain is counted. One that runs out of steps may have up to 50 meV left. The size correction (after Kumagai and Oba) uses a static permittivity of 5.0 to 5.2 by axis.", "The remaining notes are on the crystal's structure and ground state.", "The measured crystal that matches it was made under high pressure, and may be only metastable at normal pressure.", "A real form can lie above another if it is made at high pressure or temperature. DFT can also misrank two forms, as r²SCAN puts rutile above anatase, and hcp Co above bcc.", "The gap in r²SCAN is typically 20 to 30% too narrow, by our tests."], "caution": "The crystal's structure or ground state is in some doubt; see the notes after the results.", "structure": {"cell": {"a": 7.148, "b": 12.396, "c": 7.134, "beta": 119.56}, "sites": [["Si", "8f", 0.1822, 0.1415, 0.0725], ["Si", "8f", 0.216, 0.4081, 0.4588], ["O", "4c", 0.25, 0.25, 0], ["O", "4e", 0, 0.3659, 0.25], ["O", "8f", 0.0759, 0.1261, 0.5606], ["O", "8f", 0.209, 0.4617, 0.977], ["O", "8f", 0.2343, 0.3536, 0.6721]], "relaxed_in": "r²SCAN", "starting_structure": "a measured one from the Crystallography Open Database"}, "values": {"host_band_gap_eV": 7.71, "stable_charges": [4, 3, 2, 1, 0, -1, -2], "transition_levels": [{"charges": "+4/+3", "above_valence_band_eV": 1.81, "below_conduction_band_eV": 5.9}, {"charges": "+3/+2", "above_valence_band_eV": 1.96, "below_conduction_band_eV": 5.74}, {"charges": "+2/+1", "above_valence_band_eV": 3.41, "below_conduction_band_eV": 4.29}, {"charges": "+1/0", "above_valence_band_eV": 4.21, "below_conduction_band_eV": 3.5}, {"charges": "0/-1", "above_valence_band_eV": 6.15, "below_conduction_band_eV": 1.56}, {"charges": "-1/-2", "above_valence_band_eV": 6.8, "below_conduction_band_eV": 0.9}], "formation_energy_with_fermi_level_at_valence_band_top_eV": {"+4": -5.2, "+3": -3.39, "+2": -1.43, "+1": 1.99, "0": 6.19, "-1": 12.34, "-2": 19.14}, "formation_energy_with_fermi_level_in_mid_gap_eV": 5.84, "growth_for_these_energies": {"favours_the_defect": "most", "chemical_potentials_from_elements_at_0_K_eV": {"Si": 0.0}, "in_equilibrium_with": ["elemental Si"]}, "opposite_growth": {"chemical_potentials_from_elements_at_0_K_eV": {"Si": -6.82}, "in_equilibrium_with": ["O₂ gas at 1000 K and 1 bar"], "adds_to_formation_energy_eV": 6.82}, "unpaired_electrons": {"+4": 0, "+3": 1, "+2": 0, "+1": 1, "0": 0, "-1": 1, "-2": 0}, "capture_of_a_carrier": {"charge_before": 0, "captures": "hole", "zero_phonon_line_eV": 4.21, "relaxation_energy_eV": 1.72, "mean_phonon_energy_meV": 75, "huang_rhys_factor": 23.1, "classical_barrier_to_nonradiative_capture_eV": 0.9, "emission_peak_if_radiative_eV": 2.49, "emission_width_at_300_K_eV": 0.89}}, "ground_state": {"method": "r²SCAN", "program": "our DFT code", "energy_above_hull_meV_per_atom": 14, "magnetic_order": "none"}, "notes_on_the_results": {"notes": ["Aligned by the mean electrostatic potential, HSE06's valence-band top lies 0.88 eV below r²SCAN's, and its conduction-band bottom 0.29 eV above r²SCAN's, whose gap is 6.53 eV with the supercell's settings. Unless it is said below, a deep level stays put while those edges move, so its depth changes by that edge's shift.", "The formation energies and levels are from single points in our DFT code with r²SCAN, at the same k-point, on the structures that VASP relaxed: the perfect cell's and the defect's at charges of +4, +3, +2, +1, 0, −1 and −2. The elements' energies are our DFT code's too, as the chemical potentials are. The structures, the spins, the orbitals that decide which states count and the relaxation that follows a capture are VASP's. So are r²SCAN's own gap and band edges above, and the energy by which the perfect crystal traps a carrier, which therefore compares only roughly with the energies here.", "At a charge of +2, it has 3 O at 1.83 to 1.93 Å. At a charge of +1, with one unpaired electron and 47% of the atoms' spin on one Si, it has 2 O at 1.60 to 1.87 Å, and 2 O atoms have moved 0.8 to 1.0 Å off their sites. At a charge of +3, with one unpaired electron and 53% of the atoms' spin on one Si, it has 5 O at 1.77 to 2.16 Å. At a charge of +4, it has 5 O at 1.69 to 1.83 Å, and 2 O atoms have moved 0.7 to 0.8 Å towards it. At a charge of 0, it has 2 O at 1.64 to 1.91 Å, and 2 O atoms have moved 0.9 to 1.0 Å off their sites.", "At a charge of 0 the defect can capture a hole from the valence-band top, which frees 4.21 eV. The atoms then move, by 3.7 amu^½ Å in mass-weighted distance, and give 1.72 eV to phonons, so the emission peaks at 2.49 eV. Of that relaxation, 0.39 eV is the correction for the cell's size, mostly for the ions' polarisation beyond it. The motion and its forces are only those within the cell. By the forces that set off that motion, the phonons' mean energy is 75 meV, and so the Huang–Rhys factor is 23. That makes the band 0.84 eV wide at half its height in the cold, and 0.89 eV at 300 K. The two states' parabolas cross 0.90 eV up, which is the classical barrier to capture without light. Any error in HSE06's gap passes into these energies. Stiff modes rule the phonons' mean energy, so the Huang–Rhys factor is a lower bound. The hole is taken from its band's edge, though by this method it first traps itself in this crystal, by 0.60 eV, which would lower the zero-phonon line by as much. In our tests in GaN, this method's emission peaks were 0.15 to 0.9 eV too low.", "O₂ is taken as no richer than at 1000 K and 1 bar, and all else is at 0 K. With the Fermi level less than 1.30 eV above the valence-band top its energy is below zero, so it would form until it had pushed the Fermi level back.", "The size correction reaches 6.4 eV, so the energy at a charge of +4, +3 and +2 is less sure. The charge +3 is stable by only 0.08 eV, which is within this method's error, so it may not be stable at all. Its structure at a charge of −1 and −2 isn't described here, and may differ by bonds that are broken or made. Each charge's spin was chosen at a k-point that splits degenerate levels, and in PBEsol unless another came close there, so a higher one may be the true one. Only its likeliest places were calculated, so a lower one may have been missed. Only the nearest neighbours are listed, so longer bonds may be left out. HSE06 often makes so wide a gap too narrow, by a few tenths of an eV or, in the widest, by over 2 eV, so levels may lie further from one edge or both than is given, and one just inside the true gap may be missed. The edges' error also passes into the formation energies of charged states, and of those with a shallow or localised carrier.", "The remaining notes are on the crystal's structure and ground state.", "The crystal lies 14 meV per atom above another structure of this formula, a measured one (COD 9005017) in space group P3_221."]}, "run_times": {"this_property": ["Our DFT code, r²SCAN single point (24 atoms, 40 k-points): 9 s on 4 vCPUs (Intel Xeon Platinum 8488C).", "Our DFT code, HSE06 single point with band energies (24 atoms, 3×3×3 k-mesh, bands at 1 k-point): 50 s on 16 vCPUs (Intel Xeon).", "Our DFT code, r²SCAN single point with band energies (24 atoms, 4×4×4 k-mesh, bands at 4 k-points): 15 s on 4 vCPUs (Intel Xeon 6975P-C).", "Our DFT code, r²SCAN DFPT Γ-point phonons, permittivity and Born charges with their ground state (24 atoms, 40 k-points, further k-points of its own for the field's response): 2.4 min on 4 vCPUs (Intel Xeon 6975P-C).", "pydefect, finite-size charge corrections, 32 runs: 2 to 5 s each on 4 vCPUs, summing to 73 s.", "Our DFT code, r²SCAN single point, 8 runs (1 k-point): from 21 s (96 atoms) to 1.9 min (97 atoms, spin-polarised, charged cell) on 4 vCPUs (Intel Xeon), summing to 7.8 min.", "Its runs, timed or not, include those on the perfect crystal, and any on an element, but not those behind its hull of competing phases."]}}